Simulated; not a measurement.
{"material": "amorphous Si₀.₇Y₀.₃O₁.₃₅N₀.₃₄ on GaN", "family": "amorphous insulators on GaN and silicon carbide", "design": {"channel": "GaN", "host": "Si", "guest": "Y", "share": 0.3, "nitrogen": 0.2}, "what": "one periodic stack of amorphous Si₀.₇Y₀.₃O₁.₃₅N₀.₃₄ and GaN(0001), with two interfaces", "formula": "Ga120Y13H18N137O65Si31", "method": "Quenched from the melt with the learned potential PET-MAD, and partly relaxed in r²SCAN with the channel's inner planes held. The barriers use this stack's line-up, HSE06 edges for the channel, and dielectric-dependent PBE0 edges for the vibrating glass. The channel is two mirrored halves, whose backs are capped with hydrogen and face each other across a gap.", "check_against_measurements": {"summary": "Barriers for holes were compared with 18 photoemission values from three groups, mostly of simple oxides on GaN. A change of insulator within one group's values was 0.63 eV off, against 1.03 eV for predicting no change, but among the metal oxides alone it was hardly better than predicting no change. Barriers for electrons failed the same check (1.6 eV off, no better than no change), and oxynitrides, the interface's own dipole and the other properties are unchecked.", "properties": {"barrier for holes": {"bar": "missed, with an error in a change of 0.63 eV, where 0.5 was allowed and predicting no change gives 1.03", "least_change_taken_as_resolved": "0.65 eV"}}, "failed": {"barrier for electrons": "an error in a change of 1.63 eV, against a bar of 0.50 and 1.60 for predicting no change"}}, "known_limit": "Against 12 measured cases on GaN and SiC, ten of this method's conduction edges were within about 0.8 eV, as often high as low. MgO's was about 3 eV too low, and that of an oxide of Al and Ti 1.5 eV too high. So a change in the barrier for electrons between insulators was no better than predicting none.", "caveats": ["By our own rule, a cell is partly crystallised if its cations' strongest Bragg peak is over half a perfect crystal's. Glassy ones have 0.15 to 0.4 of it, and some lie between.", "The hybrid's gaps of these glasses can miss those of real films by about 2 eV either way. Silica's is 9.9 eV against a measured 8.9 (Afanas'ev and Stesmans, 2000), and MgO's barriers on GaN are 2.3 eV for holes and 0.1 for electrons, against a measured 1.2 and 2.8 (Supardan and colleagues, 2019)."], "against_photoemission": "This very pair wasn't compared. In the check's SiO₂ on GaN, the barrier for holes is within 0.1 eV of the median of 2 series of measurements (whose values span 1.2 eV). Nitrogen moves the valence edge, and this design may miss by another amount.", "quench_ps": 13.8, "partly_crystallised": false, "strongest_bragg_peak_of_the_cations": 0.217, "barriers_ev": {"electrons": 2.002, "holes": 1.052}, "r2scan_gap_at_one_k_point_ev": 2.065, "largest_force_left_ev_angstrom": 0.118, "structure_from_learned_potential": {"lattice_angstrom": [[9.567, 5.524, 0.0], [-9.567, 5.524, 0.0], [0.0, 0.0, 47.018]], "sites_fractional": [["Ga", 0.0019, 0.4974, 0.5981], ["Ga", 0.1682, 0.828, 0.5984], ["Ga", 0.0064, 0.0061, 0.5972], ["Ga", 0.1642, 0.3308, 0.5946], ["Ga", 0.3343, 0.6639, 0.5957], ["Ga", 0.3352, 0.166, 0.5965], ["Ga", 0.5007, 0.4964, 0.5952], ["Ga", 0.675, 0.8384, 0.5966], ["Ga", 0.5064, 0.9996, 0.5969], ["Ga", 0.6646, 0.3324, 0.5933], ["Ga", 0.8383, 0.6744, 0.5967], ["Ga", 0.8315, 0.1674, 0.5989], ["N", 0.167, 0.6628, 0.5826], ["N", 0.3354, 0.9966, 0.5847], ["N", 0.1698, 0.1676, 0.5821], ["N", 0.3336, 0.4972, 0.583], ["N", 0.5025, 0.8289, 0.5833], ["N", 0.4979, 0.3314, 0.5807], ["N", 0.6677, 0.6655, 0.5833], ["N", 0.8395, 0.0074, 0.5827], ["N", 0.6687, 0.1677, 0.5821], ["N", 0.8376, 0.5043, 0.5844], ["N", 0.0063, 0.8372, 0.5834], ["N", 0.9982, 0.3323, 0.5829], ["Ga", 0.1662, 0.666, 0.5416], ["Ga", 0.3336, 0.9992, 0.5423], ["Ga", 0.1668, 0.1662, 0.5411], ["Ga", 0.3333, 0.4996, 0.5412], ["Ga", 0.5006, 0.8327, 0.5417], ["Ga", 0.499, 0.3328, 0.5404], ["Ga", 0.667, 0.6668, 0.5416], ["Ga", 0.8347, 0.002, 0.5417], ["Ga", 0.6675, 0.1662, 0.5412], ["Ga", 0.8349, 0.5014, 0.5419], ["Ga", 0.0014, 0.8344, 0.5419], ["Ga", 0.9987, 0.3328, 0.5416], ["N", 0.0, 0.5, 0.5279], ["N", 0.1667, 0.8333, 0.5279], ["N", 0.0, 0.0, 0.5279], ["N", 0.1667, 0.3333, 0.5279], ["N", 0.3333, 0.6667, 0.5279], ["N", 0.3333, 0.1667, 0.5279], ["N", 0.5, 0.5, 0.5279], ["N", 0.6667, 0.8333, 0.5279], ["N", 0.5, 0.0, 0.5279], ["N", 0.6667, 0.3333, 0.5279], ["N", 0.8333, 0.6667, 0.5279], ["N", 0.8333, 0.1667, 0.5279], ["Ga", 0.0, 0.5, 0.4863], ["Ga", 0.1667, 0.8333, 0.4863], ["Ga", 0.0, 0.0, 0.4863], ["Ga", 0.1667, 0.3333, 0.4863], ["Ga", 0.3333, 0.6667, 0.4863], ["Ga", 0.3333, 0.1667, 0.4863], ["Ga", 0.5, 0.5, 0.4863], ["Ga", 0.6667, 0.8333, 0.4863], ["Ga", 0.5, 0.0, 0.4863], ["Ga", 0.6667, 0.3333, 0.4863], ["Ga", 0.8333, 0.6667, 0.4863], ["Ga", 0.8333, 0.1667, 0.4863], ["N", 0.1667, 0.6667, 0.4726], ["N", 0.3333, 1.0, 0.4726], ["N", 0.1667, 0.1667, 0.4726], ["N", 0.3333, 0.5, 0.4726], ["N", 0.5, 0.8333, 0.4726], ["N", 0.5, 0.3333, 0.4726], ["N", 0.6667, 0.6667, 0.4726], ["N", 0.8333, 1.0, 0.4726], ["N", 0.6667, 0.1667, 0.4726], ["N", 0.8333, 0.5, 0.4726], ["N", 0.0, 0.8333, 0.4726], ["N", 1.0, 0.3333, 0.4726], ["Ga", 0.1667, 0.6667, 0.431], ["Ga", 0.3333, 1.0, 0.431], ["Ga", 0.1667, 0.1667, 0.431], ["Ga", 0.3333, 0.5, 0.431], ["Ga", 0.5, 0.8333, 0.431], ["Ga", 0.5, 0.3333, 0.431], ["Ga", 0.6667, 0.6667, 0.431], ["Ga", 0.8333, 1.0, 0.431], ["Ga", 0.6667, 0.1667, 0.431], ["Ga", 0.8333, 0.5, 0.431], ["Ga", 0.0, 0.8333, 0.431], ["Ga", 1.0, 0.3333, 0.431], ["N", 0.0, 0.5, 0.4174], ["N", 0.1667, 0.8333, 0.4174], ["N", 0.0, 0.0, 0.4174], ["N", 0.1667, 0.3333, 0.4174], ["N", 0.3333, 0.6667, 0.4174], ["N", 0.3333, 0.1667, 0.4174], ["N", 0.5, 0.5, 0.4174], ["N", 0.6667, 0.8333, 0.4174], ["N", 0.5, 0.0, 0.4174], ["N", 0.6667, 0.3333, 0.4174], ["N", 0.8333, 0.6667, 0.4174], ["N", 0.8333, 0.1667, 0.4174], ["Ga", 0.0, 0.5, 0.3758], ["Ga", 0.1667, 0.8333, 0.3758], ["Ga", 0.0, 0.0, 0.3758], ["Ga", 0.1667, 0.3333, 0.3758], ["Ga", 0.3333, 0.6667, 0.3758], ["Ga", 0.3333, 0.1667, 0.3758], ["Ga", 0.5, 0.5, 0.3758], ["Ga", 0.6667, 0.8333, 0.3758], ["Ga", 0.5, 0.0, 0.3758], ["Ga", 0.6667, 0.3333, 0.3758], ["Ga", 0.8333, 0.6667, 0.3758], ["Ga", 0.8333, 0.1667, 0.3758], ["N", 0.1667, 0.6667, 0.3622], ["N", 0.3333, 1.0, 0.3622], ["N", 0.1667, 0.1667, 0.3622], ["N", 0.3333, 0.5, 0.3622], ["N", 0.5, 0.8333, 0.3622], ["N", 0.5, 0.3333, 0.3622], ["N", 0.6667, 0.6667, 0.3622], ["N", 0.8333, 1.0, 0.3622], ["N", 0.6667, 0.1667, 0.3622], ["N", 0.8333, 0.5, 0.3622], ["N", 0.0, 0.8333, 0.3622], ["N", 1.0, 0.3333, 0.3622], ["H", 0.3333, 1.0, 0.3405], ["H", 0.1667, 0.1667, 0.3405], ["H", 0.3333, 0.5, 0.3405], ["H", 0.5, 0.8333, 0.3405], ["H", 0.6667, 0.6667, 0.3405], ["H", 0.6667, 0.1667, 0.3405], ["H", 0.8333, 0.5, 0.3405], ["H", 0.0, 0.8333, 0.3405], ["H", 1.0, 0.3333, 0.3405], ["Ga", 0.997, 0.5056, 0.9986], ["Ga", 0.1596, 0.8567, 0.9982], ["Ga", 0.014, 0.0031, 0.0014], ["Ga", 0.1556, 0.3279, 0.9977], ["Ga", 0.328, 0.6677, 0.002], ["Ga", 0.3101, 0.1541, 0.001], ["Ga", 0.493, 0.498, 0.9979], ["Ga", 0.6652, 0.8308, 0.9983], ["Ga", 0.4949, 0.9957, 0.0021], ["Ga", 0.6565, 0.3268, 0.0036], ["Ga", 0.8373, 0.6685, 0.0016], ["Ga", 0.8281, 0.1569, 0.9997], ["N", 0.1626, 0.6759, 0.0122], ["N", 0.3348, 0.0016, 0.0149], ["N", 0.1621, 0.1778, 0.0172], ["N", 0.3272, 0.4986, 0.0117], ["N", 0.5001, 0.8306, 0.0138], ["N", 0.486, 0.3284, 0.012], ["N", 0.6613, 0.6613, 0.012], ["N", 0.8358, 0.9949, 0.0121], ["N", 0.6636, 0.1602, 0.0143], ["N", 0.8267, 0.4948, 0.0141], ["N", 0.995, 0.8329, 0.0172], ["N", 0.9914, 0.3337, 0.012], ["Ga", 0.1652, 0.6686, 0.0544], ["Ga", 0.3327, 0.9994, 0.0558], ["Ga", 0.166, 0.1682, 0.0567], ["Ga", 0.332, 0.4985, 0.0544], ["Ga", 0.5006, 0.8329, 0.0555], ["Ga", 0.4969, 0.3328, 0.0548], ["Ga", 0.6661, 0.6661, 0.0544], ["Ga", 0.8344, 0.9991, 0.0545], ["Ga", 0.6668, 0.1653, 0.0558], ["Ga", 0.8338, 0.5, 0.0555], ["Ga", 0.0005, 0.8336, 0.0568], ["Ga", 0.9994, 0.3335, 0.0542], ["N", 0.0, 0.5, 0.0688], ["N", 0.1667, 0.8333, 0.0688], ["N", 0.0, 0.0, 0.0688], ["N", 0.1667, 0.3333, 0.0688], ["N", 0.3333, 0.6667, 0.0688], ["N", 0.3333, 0.1667, 0.0688], ["N", 0.5, 0.5, 0.0688], ["N", 0.6667, 0.8333, 0.0688], ["N", 0.5, 0.0, 0.0688], ["N", 0.6667, 0.3333, 0.0688], ["N", 0.8333, 0.6667, 0.0688], ["N", 0.8333, 0.1667, 0.0688], ["Ga", 0.0, 0.5, 0.1105], ["Ga", 0.1667, 0.8333, 0.1105], ["Ga", 0.0, 0.0, 0.1105], ["Ga", 0.1667, 0.3333, 0.1105], ["Ga", 0.3333, 0.6667, 0.1105], ["Ga", 0.3333, 0.1667, 0.1105], ["Ga", 0.5, 0.5, 0.1105], ["Ga", 0.6667, 0.8333, 0.1105], ["Ga", 0.5, 0.0, 0.1105], ["Ga", 0.6667, 0.3333, 0.1105], ["Ga", 0.8333, 0.6667, 0.1105], ["Ga", 0.8333, 0.1667, 0.1105], ["N", 0.1667, 0.6667, 0.1241], ["N", 0.3333, 1.0, 0.1241], ["N", 0.1667, 0.1667, 0.1241], ["N", 0.3333, 0.5, 0.1241], ["N", 0.5, 0.8333, 0.1241], ["N", 0.5, 0.3333, 0.1241], ["N", 0.6667, 0.6667, 0.1241], ["N", 0.8333, 1.0, 0.1241], ["N", 0.6667, 0.1667, 0.1241], ["N", 0.8333, 0.5, 0.1241], ["N", 0.0, 0.8333, 0.1241], ["N", 1.0, 0.3333, 0.1241], ["Ga", 0.1667, 0.6667, 0.1657], ["Ga", 0.3333, 1.0, 0.1657], ["Ga", 0.1667, 0.1667, 0.1657], ["Ga", 0.3333, 0.5, 0.1657], ["Ga", 0.5, 0.8333, 0.1657], ["Ga", 0.5, 0.3333, 0.1657], ["Ga", 0.6667, 0.6667, 0.1657], ["Ga", 0.8333, 1.0, 0.1657], ["Ga", 0.6667, 0.1667, 0.1657], ["Ga", 0.8333, 0.5, 0.1657], ["Ga", 0.0, 0.8333, 0.1657], ["Ga", 1.0, 0.3333, 0.1657], ["N", 0.0, 0.5, 0.1793], ["N", 0.1667, 0.8333, 0.1793], ["N", 0.0, 0.0, 0.1793], ["N", 0.1667, 0.3333, 0.1793], ["N", 0.3333, 0.6667, 0.1793], ["N", 0.3333, 0.1667, 0.1793], ["N", 0.5, 0.5, 0.1793], ["N", 0.6667, 0.8333, 0.1793], ["N", 0.5, 0.0, 0.1793], ["N", 0.6667, 0.3333, 0.1793], ["N", 0.8333, 0.6667, 0.1793], ["N", 0.8333, 0.1667, 0.1793], ["Ga", 0.0, 0.5, 0.2209], ["Ga", 0.1667, 0.8333, 0.2209], ["Ga", 0.0, 0.0, 0.2209], ["Ga", 0.1667, 0.3333, 0.2209], ["Ga", 0.3333, 0.6667, 0.2209], ["Ga", 0.3333, 0.1667, 0.2209], ["Ga", 0.5, 0.5, 0.2209], ["Ga", 0.6667, 0.8333, 0.2209], ["Ga", 0.5, 0.0, 0.2209], ["Ga", 0.6667, 0.3333, 0.2209], ["Ga", 0.8333, 0.6667, 0.2209], ["Ga", 0.8333, 0.1667, 0.2209], ["N", 0.1667, 0.6667, 0.2346], ["N", 0.3333, 1.0, 0.2346], ["N", 0.1667, 0.1667, 0.2346], ["N", 0.3333, 0.5, 0.2346], ["N", 0.5, 0.8333, 0.2346], ["N", 0.5, 0.3333, 0.2346], ["N", 0.6667, 0.6667, 0.2346], ["N", 0.8333, 1.0, 0.2346], ["N", 0.6667, 0.1667, 0.2346], ["N", 0.8333, 0.5, 0.2346], ["N", 0.0, 0.8333, 0.2346], ["N", 1.0, 0.3333, 0.2346], ["H", 0.3333, 1.0, 0.2563], ["H", 0.1667, 0.1667, 0.2563], ["H", 0.3333, 0.5, 0.2563], ["H", 0.5, 0.8333, 0.2563], ["H", 0.6667, 0.6667, 0.2563], ["H", 0.6667, 0.1667, 0.2563], ["H", 0.8333, 0.5, 0.2563], ["H", 0.0, 0.8333, 0.2563], ["H", 1.0, 0.3333, 0.2563], ["Si", 0.9467, 0.5552, 0.8199], ["O", 0.4058, 0.8127, 0.719], ["Y", 0.9103, 0.7865, 0.8734], ["N", 0.8887, 0.3916, 0.8951], ["O", 0.4883, 0.4726, 0.635], ["O", 0.5606, 0.9916, 0.6326], ["Si", 0.5844, 0.254, 0.6985], ["Si", 0.6, 0.4952, 0.8683], ["O", 0.9641, 0.1811, 0.8081], ["O", 0.7252, 0.9807, 0.831], ["O", 0.6109, 0.1589, 0.9204], ["N", 0.5613, 0.3753, 0.6812], ["O", 0.6881, 0.5241, 0.7516], ["N", 0.1615, 0.0208, 0.9738], ["O", 0.5195, 0.3496, 0.8538], ["Si", 0.4505, 0.6206, 0.8509], ["O", 0.5612, 0.5227, 0.9016], ["O", 0.7831, 0.4901, 0.8163], ["Y", 0.8116, 0.5201, 0.6623], ["O", 0.1494, 0.9487, 0.8655], ["O", 0.319, 0.6726, 0.9606], ["Si", 0.5426, 0.8586, 0.7399], ["O", 0.304, 0.5326, 0.7146], ["O", 0.3027, 0.629, 0.6353], ["O", 0.4096, 0.6785, 0.879], ["O", 0.6281, 0.032, 0.7441], ["O", 0.0288, 0.3265, 0.6851], ["Si", 0.6835, 0.8379, 0.6887], ["Y", 0.5296, 0.5631, 0.7454], ["Si", 0.448, 0.4251, 0.9263], ["O", 0.8253, 0.862, 0.9048], ["Si", 0.618, 0.1791, 0.7445], ["O", 0.2417, 0.5657, 0.7881], ["O", 0.6346, 0.3445, 0.6311], ["Y", 0.7313, 0.7033, 0.9364], ["Si", 0.8905, 0.089, 0.8347], ["O", 0.3742, 0.8238, 0.9153], ["N", 0.834, 0.1955, 0.6395], ["Si", 0.8778, 0.8659, 0.6482], ["O", 0.3363, 0.4518, 0.8526], ["O", 0.6534, 0.8242, 0.9587], ["O", 0.2172, 0.2404, 0.6804], ["Si", 0.2402, 0.365, 0.8784], ["Y", 0.8979, 0.6188, 0.7421], ["O", 0.9726, 0.0889, 0.7457], ["N", 0.018, 0.4875, 0.64], ["O", 0.002, 0.5578, 0.7858], ["O", 0.603, 0.6305, 0.8528], ["O", 0.6886, 0.981, 0.6793], ["O", 0.1934, 0.0837, 0.7343], ["N", 0.0335, 0.0126, 0.6386], ["Si", 0.6599, 0.0578, 0.8517], ["O", 0.7672, 0.5488, 0.8723], ["O", 0.1663, 0.7763, 0.6361], ["N", 0.3336, 0.1973, 0.6361], ["O", 0.2082, 0.6563, 0.6828], ["Y", 0.5861, 0.3054, 0.8105], ["N", 0.5817, 0.9593, 0.8797], ["Si", 0.1848, 0.8438, 0.8426], ["O", 0.5024, 0.5181, 0.9551], ["Y", 0.8601, 0.1723, 0.7695], ["Y", 0.1705, 0.1404, 0.9374], ["O", 0.746, 0.8616, 0.6322], ["O", 0.6899, 0.2379, 0.775], ["O", 0.2363, 0.1584, 0.8273], ["N", 0.8904, 0.7066, 0.9639], ["O", 0.6573, 0.8273, 0.7233], ["Si", 0.4129, 0.6389, 0.7917], ["O", 0.86, 0.1821, 0.8601], ["Y", 0.1425, 0.2835, 0.72], ["O", 0.0374, 0.3683, 0.7555], ["O", 0.4554, 0.9506, 0.9622], ["N", 0.5015, 0.7574, 0.7674], ["N", 0.3841, 0.1757, 0.7801], ["O", 0.6356, 0.2877, 0.9653], ["N", 0.9516, 0.6687, 0.9107], ["N", 0.4135, 0.2598, 0.9297], ["O", 0.4359, 0.7007, 0.8245], ["N", 0.0274, 0.7093, 0.8375], ["O", 0.4562, 0.5207, 0.7895], ["Si", 0.8356, 0.5073, 0.8993], ["O", 0.8371, 0.8529, 0.6818], ["Si", 0.9928, 0.3222, 0.6523], ["Y", 0.3693, 0.5191, 0.6682], ["O", 0.6163, 0.1535, 0.8357], ["Si", 0.2469, 0.0698, 0.7996], ["Si", 0.145, 0.0858, 0.8543], ["O", 0.9784, 0.4407, 0.8376], ["Si", 0.1121, 0.5261, 0.7681], ["N", 1.0, 0.5195, 0.9567], ["Si", 0.3563, 0.1947, 0.7452], ["Si", 0.9973, 0.6697, 0.9458], ["Si", 0.4964, 0.3327, 0.6476], ["Si", 0.0447, 0.9911, 0.7516], ["O", 0.2616, 0.9446, 0.8157], ["O", 0.0934, 0.0033, 0.7852], ["O", 0.1295, 0.2985, 0.6352], ["O", 0.1888, 0.1982, 0.8802], ["Si", 0.1756, 0.1692, 0.6496], ["O", 0.6055, 0.1606, 0.6742], ["O", 0.1714, 0.7968, 0.9507], ["Y", 0.1726, 0.4875, 0.9353], ["N", 0.137, 0.3042, 0.9573], ["O", 0.9056, 0.5903, 0.6988], ["O", 0.1505, 0.629, 0.7397], ["Y", 0.8284, 0.3107, 0.9418], ["Si", 0.9543, 0.3579, 0.8669], ["Si", 0.5672, 0.2655, 0.9335], ["O", 0.8654, 0.7141, 0.6368], ["O", 0.3601, 0.3401, 0.7369], ["Si", 0.6742, 0.083, 0.6565], ["O", 0.9749, 0.0177, 0.8494], ["N", 0.4741, 0.165, 0.7272], ["Si", 0.3253, 0.8143, 0.9482], ["O", 0.7943, 0.1224, 0.9599], ["O", 0.9567, 0.8328, 0.7436], ["O", 0.7231, 0.2887, 0.7197], ["O", 0.7034, 0.4239, 0.9221], ["O", 0.2989, 0.8281, 0.8613], ["Si", 0.2677, 0.66, 0.7147], ["Y", 0.6366, 0.9725, 0.9303], ["Si", 0.4174, 0.8306, 0.8814], ["O", 0.308, 0.4178, 0.9102], ["O", 0.5567, 0.6918, 0.6777], ["O", 0.1029, 0.3794, 0.8806], ["Si", 0.1713, 0.6447, 0.6492]]}, "structure_after_r2scan": {"lattice_angstrom": [[9.567, 5.524, 0.0], [-9.567, 5.524, 0.0], [0.0, 0.0, 47.018]], "sites_fractional": [["Ga", 0.0029, 0.498, 0.5983], ["Ga", 0.1689, 0.8281, 0.5986], ["Ga", 0.0063, 0.0056, 0.5975], ["Ga", 0.1644, 0.3303, 0.5947], ["Ga", 0.3347, 0.664, 0.5956], ["Ga", 0.3357, 0.1666, 0.5966], ["Ga", 0.5015, 0.4973, 0.5955], ["Ga", 0.6754, 0.8389, 0.597], ["Ga", 0.5075, 0.9986, 0.5969], ["Ga", 0.6653, 0.3332, 0.5934], ["Ga", 0.8385, 0.6736, 0.5971], ["Ga", 0.8319, 0.1681, 0.5991], ["N", 0.1675, 0.6632, 0.5827], ["N", 0.3364, 0.9968, 0.585], ["N", 0.1697, 0.1673, 0.5822], ["N", 0.3338, 0.4969, 0.5832], ["N", 0.5029, 0.8283, 0.5831], ["N", 0.4984, 0.3321, 0.5809], ["N", 0.6687, 0.6659, 0.5835], ["N", 0.8399, 0.0077, 0.5829], ["N", 0.6692, 0.1682, 0.5823], ["N", 0.8386, 0.5046, 0.5844], ["N", 0.0066, 0.837, 0.5837], ["N", 0.999, 0.3328, 0.5831], ["Ga", 0.1663, 0.6661, 0.5416], ["Ga", 0.3337, 0.9992, 0.5425], ["Ga", 0.1667, 0.1662, 0.5412], ["Ga", 0.3334, 0.4996, 0.5414], ["Ga", 0.5007, 0.8326, 0.5416], ["Ga", 0.4991, 0.333, 0.5405], ["Ga", 0.6672, 0.6668, 0.5418], ["Ga", 0.8348, 0.0021, 0.5419], ["Ga", 0.6675, 0.1664, 0.5413], ["Ga", 0.8351, 0.5016, 0.542], ["Ga", 0.0014, 0.8344, 0.5421], ["Ga", 0.9987, 0.3329, 0.5418], ["N", 0.0, 0.5, 0.5279], ["N", 0.1667, 0.8333, 0.5279], ["N", 0.0, 0.0, 0.5279], ["N", 0.1667, 0.3333, 0.5279], ["N", 0.3333, 0.6667, 0.5279], ["N", 0.3333, 0.1667, 0.5279], ["N", 0.5, 0.5, 0.5279], ["N", 0.6667, 0.8333, 0.5279], ["N", 0.5, 0.0, 0.5279], ["N", 0.6667, 0.3333, 0.5279], ["N", 0.8333, 0.6667, 0.5279], ["N", 0.8333, 0.1667, 0.5279], ["Ga", 0.0, 0.5, 0.4863], ["Ga", 0.1667, 0.8333, 0.4863], ["Ga", 0.0, 0.0, 0.4863], ["Ga", 0.1667, 0.3333, 0.4863], ["Ga", 0.3333, 0.6667, 0.4863], ["Ga", 0.3333, 0.1667, 0.4863], ["Ga", 0.5, 0.5, 0.4863], ["Ga", 0.6667, 0.8333, 0.4863], ["Ga", 0.5, 0.0, 0.4863], ["Ga", 0.6667, 0.3333, 0.4863], ["Ga", 0.8333, 0.6667, 0.4863], ["Ga", 0.8333, 0.1667, 0.4863], ["N", 0.1667, 0.6667, 0.4726], ["N", 0.3333, 1.0, 0.4726], ["N", 0.1667, 0.1667, 0.4726], ["N", 0.3333, 0.5, 0.4726], ["N", 0.5, 0.8333, 0.4726], ["N", 0.5, 0.3333, 0.4726], ["N", 0.6667, 0.6667, 0.4726], ["N", 0.8333, 1.0, 0.4726], ["N", 0.6667, 0.1667, 0.4726], ["N", 0.8333, 0.5, 0.4726], ["N", 0.0, 0.8333, 0.4726], ["N", 1.0, 0.3333, 0.4726], ["Ga", 0.1667, 0.6667, 0.431], ["Ga", 0.3333, 1.0, 0.431], ["Ga", 0.1667, 0.1667, 0.431], ["Ga", 0.3333, 0.5, 0.431], ["Ga", 0.5, 0.8333, 0.431], ["Ga", 0.5, 0.3333, 0.431], ["Ga", 0.6667, 0.6667, 0.431], ["Ga", 0.8333, 1.0, 0.431], ["Ga", 0.6667, 0.1667, 0.431], ["Ga", 0.8333, 0.5, 0.431], ["Ga", 0.0, 0.8333, 0.431], ["Ga", 1.0, 0.3333, 0.431], ["N", 0.0, 0.5, 0.4174], ["N", 0.1667, 0.8333, 0.4174], ["N", 0.0, 0.0, 0.4174], ["N", 0.1667, 0.3333, 0.4174], ["N", 0.3333, 0.6667, 0.4174], ["N", 0.3333, 0.1667, 0.4174], ["N", 0.5, 0.5, 0.4174], ["N", 0.6667, 0.8333, 0.4174], ["N", 0.5, 0.0, 0.4174], ["N", 0.6667, 0.3333, 0.4174], ["N", 0.8333, 0.6667, 0.4174], ["N", 0.8333, 0.1667, 0.4174], ["Ga", 0.0, 0.5, 0.3758], ["Ga", 0.1667, 0.8333, 0.3758], ["Ga", 0.0, 0.0, 0.3758], ["Ga", 0.1667, 0.3333, 0.3758], ["Ga", 0.3333, 0.6667, 0.3758], ["Ga", 0.3333, 0.1667, 0.3758], ["Ga", 0.5, 0.5, 0.3758], ["Ga", 0.6667, 0.8333, 0.3758], ["Ga", 0.5, 0.0, 0.3758], ["Ga", 0.6667, 0.3333, 0.3758], ["Ga", 0.8333, 0.6667, 0.3758], ["Ga", 0.8333, 0.1667, 0.3758], ["N", 0.1667, 0.6667, 0.3622], ["N", 0.3333, 1.0, 0.3622], ["N", 0.1667, 0.1667, 0.3622], ["N", 0.3333, 0.5, 0.3622], ["N", 0.5, 0.8333, 0.3622], ["N", 0.5, 0.3333, 0.3622], ["N", 0.6667, 0.6667, 0.3622], ["N", 0.8333, 1.0, 0.3622], ["N", 0.6667, 0.1667, 0.3622], ["N", 0.8333, 0.5, 0.3622], ["N", 0.0, 0.8333, 0.3622], ["N", 1.0, 0.3333, 0.3622], ["H", 0.3333, 1.0, 0.3405], ["H", 0.1667, 0.1667, 0.3405], ["H", 0.3333, 0.5, 0.3405], ["H", 0.5, 0.8333, 0.3405], ["H", 0.6667, 0.6667, 0.3405], ["H", 0.6667, 0.1667, 0.3405], ["H", 0.8333, 0.5, 0.3405], ["H", 0.0, 0.8333, 0.3405], ["H", 1.0, 0.3333, 0.3405], ["Ga", 0.9995, 0.5085, 0.9985], ["Ga", 0.1634, 0.8495, 0.9991], ["Ga", 0.0173, 0.0056, 0.0003], ["Ga", 0.1557, 0.3309, 0.9963], ["Ga", 0.3302, 0.6673, 0.0019], ["Ga", 0.3096, 0.1556, 1.0], ["Ga", 0.4963, 0.4982, 0.998], ["Ga", 0.6661, 0.8313, 0.9986], ["Ga", 0.4976, 0.9973, 0.0002], ["Ga", 0.66, 0.3274, 0.0029], ["Ga", 0.8381, 0.6706, 0.0026], ["Ga", 0.83, 0.1553, 0.9998], ["N", 0.1654, 0.6748, 0.0132], ["N", 0.3363, 0.0024, 0.0137], ["N", 0.163, 0.1809, 0.0168], ["N", 0.3298, 0.4988, 0.0115], ["N", 0.5009, 0.8327, 0.0135], ["N", 0.4888, 0.328, 0.0116], ["N", 0.6621, 0.6625, 0.0126], ["N", 0.8376, 0.9939, 0.0124], ["N", 0.6647, 0.1593, 0.014], ["N", 0.8284, 0.4964, 0.0142], ["N", 0.0017, 0.8367, 0.0168], ["N", 0.9917, 0.3346, 0.0117], ["Ga", 0.1656, 0.668, 0.0548], ["Ga", 0.3334, 0.9998, 0.0552], ["Ga", 0.1659, 0.1687, 0.0563], ["Ga", 0.3319, 0.4981, 0.0542], ["Ga", 0.5006, 0.8335, 0.0552], ["Ga", 0.4971, 0.3325, 0.0545], ["Ga", 0.6657, 0.6661, 0.0547], ["Ga", 0.8349, 0.999, 0.0545], ["Ga", 0.6667, 0.1648, 0.0554], ["Ga", 0.8339, 0.4998, 0.0554], ["Ga", 0.0012, 0.8345, 0.0567], ["Ga", 0.9995, 0.3336, 0.054], ["N", 0.0, 0.5, 0.0688], ["N", 0.1667, 0.8333, 0.0688], ["N", 0.0, 0.0, 0.0688], ["N", 0.1667, 0.3333, 0.0688], ["N", 0.3333, 0.6667, 0.0688], ["N", 0.3333, 0.1667, 0.0688], ["N", 0.5, 0.5, 0.0688], ["N", 0.6667, 0.8333, 0.0688], ["N", 0.5, 0.0, 0.0688], ["N", 0.6667, 0.3333, 0.0688], ["N", 0.8333, 0.6667, 0.0688], ["N", 0.8333, 0.1667, 0.0688], ["Ga", 0.0, 0.5, 0.1105], ["Ga", 0.1667, 0.8333, 0.1105], ["Ga", 0.0, 0.0, 0.1105], ["Ga", 0.1667, 0.3333, 0.1105], ["Ga", 0.3333, 0.6667, 0.1105], ["Ga", 0.3333, 0.1667, 0.1105], ["Ga", 0.5, 0.5, 0.1105], ["Ga", 0.6667, 0.8333, 0.1105], ["Ga", 0.5, 0.0, 0.1105], ["Ga", 0.6667, 0.3333, 0.1105], ["Ga", 0.8333, 0.6667, 0.1105], ["Ga", 0.8333, 0.1667, 0.1105], ["N", 0.1667, 0.6667, 0.1241], ["N", 0.3333, 1.0, 0.1241], ["N", 0.1667, 0.1667, 0.1241], ["N", 0.3333, 0.5, 0.1241], ["N", 0.5, 0.8333, 0.1241], ["N", 0.5, 0.3333, 0.1241], ["N", 0.6667, 0.6667, 0.1241], ["N", 0.8333, 1.0, 0.1241], ["N", 0.6667, 0.1667, 0.1241], ["N", 0.8333, 0.5, 0.1241], ["N", 0.0, 0.8333, 0.1241], ["N", 1.0, 0.3333, 0.1241], ["Ga", 0.1667, 0.6667, 0.1657], ["Ga", 0.3333, 1.0, 0.1657], ["Ga", 0.1667, 0.1667, 0.1657], ["Ga", 0.3333, 0.5, 0.1657], ["Ga", 0.5, 0.8333, 0.1657], ["Ga", 0.5, 0.3333, 0.1657], ["Ga", 0.6667, 0.6667, 0.1657], ["Ga", 0.8333, 1.0, 0.1657], ["Ga", 0.6667, 0.1667, 0.1657], ["Ga", 0.8333, 0.5, 0.1657], ["Ga", 0.0, 0.8333, 0.1657], ["Ga", 1.0, 0.3333, 0.1657], ["N", 0.0, 0.5, 0.1793], ["N", 0.1667, 0.8333, 0.1793], ["N", 0.0, 0.0, 0.1793], ["N", 0.1667, 0.3333, 0.1793], ["N", 0.3333, 0.6667, 0.1793], ["N", 0.3333, 0.1667, 0.1793], ["N", 0.5, 0.5, 0.1793], ["N", 0.6667, 0.8333, 0.1793], ["N", 0.5, 0.0, 0.1793], ["N", 0.6667, 0.3333, 0.1793], ["N", 0.8333, 0.6667, 0.1793], ["N", 0.8333, 0.1667, 0.1793], ["Ga", 0.0, 0.5, 0.2209], ["Ga", 0.1667, 0.8333, 0.2209], ["Ga", 0.0, 0.0, 0.2209], ["Ga", 0.1667, 0.3333, 0.2209], ["Ga", 0.3333, 0.6667, 0.2209], ["Ga", 0.3333, 0.1667, 0.2209], ["Ga", 0.5, 0.5, 0.2209], ["Ga", 0.6667, 0.8333, 0.2209], ["Ga", 0.5, 0.0, 0.2209], ["Ga", 0.6667, 0.3333, 0.2209], ["Ga", 0.8333, 0.6667, 0.2209], ["Ga", 0.8333, 0.1667, 0.2209], ["N", 0.1667, 0.6667, 0.2346], ["N", 0.3333, 1.0, 0.2346], ["N", 0.1667, 0.1667, 0.2346], ["N", 0.3333, 0.5, 0.2346], ["N", 0.5, 0.8333, 0.2346], ["N", 0.5, 0.3333, 0.2346], ["N", 0.6667, 0.6667, 0.2346], ["N", 0.8333, 1.0, 0.2346], ["N", 0.6667, 0.1667, 0.2346], ["N", 0.8333, 0.5, 0.2346], ["N", 0.0, 0.8333, 0.2346], ["N", 1.0, 0.3333, 0.2346], ["H", 0.3333, 1.0, 0.2563], ["H", 0.1667, 0.1667, 0.2563], ["H", 0.3333, 0.5, 0.2563], ["H", 0.5, 0.8333, 0.2563], ["H", 0.6667, 0.6667, 0.2563], ["H", 0.6667, 0.1667, 0.2563], ["H", 0.8333, 0.5, 0.2563], ["H", 0.0, 0.8333, 0.2563], ["H", 1.0, 0.3333, 0.2563], ["Si", 0.9492, 0.5624, 0.8204], ["O", 0.409, 0.8099, 0.7199], ["Y", 0.897, 0.7914, 0.8725], ["N", 0.9385, 0.4272, 0.8982], ["O", 0.489, 0.4739, 0.6355], ["O", 0.5681, 0.9848, 0.6318], ["Si", 0.5793, 0.245, 0.6974], ["Si", 0.6188, 0.495, 0.8678], ["O", 0.9415, 0.1707, 0.8095], ["O", 0.7245, 0.9857, 0.8401], ["O", 0.6439, 0.1664, 0.9198], ["N", 0.562, 0.3722, 0.6813], ["O", 0.6811, 0.506, 0.7554], ["N", 0.1624, 0.0377, 0.9718], ["O", 0.538, 0.353, 0.8522], ["Si", 0.4739, 0.6293, 0.8523], ["O", 0.5767, 0.5207, 0.9012], ["O", 0.7861, 0.4851, 0.8158], ["Y", 0.8159, 0.5171, 0.6636], ["O", 0.1463, 0.9501, 0.8664], ["O", 0.3204, 0.6744, 0.9613], ["Si", 0.5467, 0.8536, 0.7402], ["O", 0.3063, 0.5307, 0.715], ["O", 0.3041, 0.6299, 0.6353], ["O", 0.4226, 0.6811, 0.8801], ["O", 0.6295, 0.0267, 0.7446], ["O", 0.0328, 0.3303, 0.6854], ["Si", 0.6834, 0.8364, 0.6883], ["Y", 0.5269, 0.5512, 0.7466], ["Si", 0.4666, 0.423, 0.9261], ["O", 0.7979, 0.8674, 0.9051], ["Si", 0.6177, 0.1726, 0.7431], ["O", 0.2499, 0.576, 0.7905], ["O", 0.6373, 0.3482, 0.6312], ["Y", 0.7329, 0.7029, 0.9367], ["Si", 0.8893, 0.1025, 0.8394], ["O", 0.3212, 0.784, 0.9145], ["N", 0.8353, 0.1969, 0.64], ["Si", 0.8793, 0.8625, 0.6484], ["O", 0.3686, 0.4588, 0.8538], ["O", 0.6537, 0.8218, 0.9591], ["O", 0.2176, 0.2397, 0.6808], ["Si", 0.2635, 0.3758, 0.8788], ["Y", 0.8922, 0.6134, 0.7443], ["O", 0.9742, 0.0895, 0.7463], ["N", 0.0205, 0.4891, 0.6405], ["O", 0.0109, 0.567, 0.7868], ["O", 0.6291, 0.6412, 0.8545], ["O", 0.6935, 0.9832, 0.6799], ["O", 0.1892, 0.0732, 0.7344], ["N", 0.0341, 0.0118, 0.639], ["Si", 0.6121, 0.0315, 0.8505], ["O", 0.7853, 0.5491, 0.8726], ["O", 0.1701, 0.7786, 0.6365], ["N", 0.3347, 0.1992, 0.6363], ["O", 0.2111, 0.6557, 0.6832], ["Y", 0.5877, 0.3125, 0.8065], ["N", 0.5422, 0.9576, 0.8808], ["Si", 0.1737, 0.842, 0.8431], ["O", 0.516, 0.515, 0.9552], ["Y", 0.8629, 0.176, 0.7695], ["Y", 0.1841, 0.1622, 0.9365], ["O", 0.7482, 0.8586, 0.6324], ["O", 0.6924, 0.2391, 0.7731], ["O", 0.2352, 0.1589, 0.8275], ["N", 0.8897, 0.7123, 0.9652], ["O", 0.6585, 0.822, 0.7229], ["Si", 0.4201, 0.639, 0.7928], ["O", 0.9093, 0.2147, 0.8643], ["Y", 0.1434, 0.2821, 0.7203], ["O", 0.047, 0.3732, 0.7579], ["O", 0.4618, 0.9521, 0.9595], ["N", 0.51, 0.7538, 0.7681], ["N", 0.3806, 0.1684, 0.7797], ["O", 0.6527, 0.2874, 0.965], ["N", 0.9549, 0.6887, 0.9124], ["N", 0.4335, 0.2586, 0.9291], ["O", 0.4573, 0.7062, 0.8255], ["N", 0.0116, 0.7184, 0.837], ["O", 0.454, 0.5138, 0.7906], ["Si", 0.8587, 0.5222, 0.9008], ["O", 0.835, 0.8467, 0.6818], ["Si", 0.9951, 0.3234, 0.6526], ["Y", 0.3672, 0.5189, 0.6679], ["O", 0.6, 0.1391, 0.8317], ["Si", 0.2453, 0.0676, 0.7999], ["Si", 0.144, 0.088, 0.8546], ["O", 0.9963, 0.4626, 0.8391], ["Si", 0.1208, 0.5325, 0.7697], ["N", 0.0062, 0.5314, 0.9572], ["Si", 0.3525, 0.1849, 0.7449], ["Si", 0.0006, 0.6806, 0.9474], ["Si", 0.4982, 0.3342, 0.6476], ["Si", 0.041, 0.987, 0.7523], ["O", 0.2606, 0.9448, 0.8171], ["O", 0.0914, 0.0008, 0.7858], ["O", 0.13, 0.2988, 0.6356], ["O", 0.1922, 0.2053, 0.8799], ["Si", 0.1764, 0.1688, 0.6499], ["O", 0.5946, 0.15, 0.6726], ["O", 0.1754, 0.8066, 0.9562], ["Y", 0.1794, 0.5041, 0.9313], ["N", 0.1375, 0.3213, 0.9556], ["O", 0.9002, 0.5863, 0.701], ["O", 0.1572, 0.6305, 0.7407], ["Y", 0.8525, 0.3135, 0.9422], ["Si", 0.9891, 0.3851, 0.8683], ["Si", 0.5895, 0.2661, 0.9327], ["O", 0.8674, 0.7103, 0.6374], ["O", 0.3572, 0.3318, 0.7371], ["Si", 0.6753, 0.0803, 0.6562], ["O", 0.9738, 0.0216, 0.8508], ["N", 0.4726, 0.1592, 0.7267], ["Si", 0.3248, 0.8145, 0.9484], ["O", 0.8072, 0.1189, 0.9601], ["O", 0.9466, 0.8271, 0.7453], ["O", 0.7206, 0.277, 0.7175], ["O", 0.7237, 0.426, 0.922], ["O", 0.2711, 0.7951, 0.8603], ["Si", 0.2705, 0.6584, 0.7151], ["Y", 0.6687, 0.9719, 0.9276], ["Si", 0.3903, 0.812, 0.8822], ["O", 0.3242, 0.4156, 0.9115], ["O", 0.5529, 0.6946, 0.6768], ["O", 0.1469, 0.4212, 0.8799], ["Si", 0.1741, 0.6465, 0.6494]]}, "definitions": "The barrier for holes is the channel's valence edge less the insulator's, and that for electrons is the insulator's conduction edge less the channel's. By our own rule, the glass's valence edge passes over one filled level for every 20 anions, which in oxides usually puts it 0.2 to 0.7 eV under the highest, and with nitrogen can put it further. Its conduction edge passes over up to as many empty levels that are spread over fewer than ten atoms.", "run_times": ["r²SCAN and HSE06 on the channel's crystal (4 atoms): 11 s on 16 vCPUs (Intel Xeon).", "melt, quench and vibrations of the glass with PET-MAD, 6 runs (115 atoms): 2,150 to 2,981 s each on 4 vCPUs (AMD EPYC).", "r²SCAN relaxation of the glass in the DFT code, 6 runs (115 atoms): 141 to 360 s each on 16 vCPUs (AMD EPYC, Intel Xeon).", "levels of the glass in the DFT code, once with HSE06 and twice with dielectric-dependent PBE0, 6 runs (115 atoms): 164 to 288 s each on 16 vCPUs (AMD EPYC, Intel Xeon).", "melt and quench of the insulator on the channel with PET-MAD, 10 runs (294 atoms): 1,174 to 3,947 s each on 16 vCPUs (AMD EPYC, Intel Xeon).", "r²SCAN relaxation of the stack in the DFT code, 10 runs (384 atoms): 326 to 745 s each on 16 vCPUs (AMD EPYC, Intel Xeon)."]}